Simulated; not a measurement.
{"formula": "Sr5Sn4", "space_group": "C2/m", "property": "plasma frequency and Fermi velocity", "method": {"name": "r²SCAN", "program": "The DFT code and BoltzTraP2 26.3.1", "known_error": "In our tests on 28 metals, its plasma frequencies missed the measured ones by 13% in the median and were mostly too high, most of all in the magnets Fe and FeSn, at 1.7 and 2.6 times the measured."}, "notes": ["BoltzTraP2 interpolated the bands from 466 irreducible k-points. The sums over the Fermi surface are at 300 K, without spin–orbit coupling. The plasma frequency is Drude's, unscreened. All electrons are taken to have one mean free path λ, which isn't calculated. Correlations that make electrons heavier are left out."], "caution": "Some of these results are doubtful; see the notes after them.", "structure": {"cell": {"a": 11.964, "b": 5.159, "c": 11.306, "beta": 111.88}, "sites": [["Sr", "2a", 0, 0, 0], ["Sr", "4i", 0.096, 0, 0.3935], ["Sr", "4i", 0.2429, 0, 0.8251], ["Sn", "4i", 0.3822, 0, 0.3893], ["Sn", "4i", 0.4505, 0, 0.1637]], "relaxed_in": "r²SCAN", "starting_structure": "a calculated one from the Alexandria database"}, "values": {"plasma_frequency_eV": 1.47, "rms_fermi_velocity_1e5_m_per_s": 3.4, "resistivity_times_mean_free_path_1e-16_ohm_m2": 83.7, "lowest_plasma_frequency_eV": 0.9, "highest_plasma_frequency_eV": 1.9, "resistivity_times_mean_free_path_along_best_axis_1e-16_ohm_m2": 54.3, "resistivity_times_mean_free_path_along_worst_axis_1e-16_ohm_m2": 183}, "ground_state": {"method": "r²SCAN", "program": "dft", "energy_above_hull_meV_per_atom": 24, "magnetic_order": "none"}, "notes_on_the_results": {"notes": ["The plasma frequency is 1.90 eV along b, 1.43 at 11° from a and 0.90 at 11° from the normal to the ab plane, with a root mean square of 1.47. On their own k-mesh, these sums have 0.26 states per eV and atom at the Fermi level.", "The resistivity times λ is 54.3 × 10⁻¹⁶ Ω m² along b, 83.6 at 11° from a and 183 at 11° from the normal to the ab plane, with a harmonic mean of 83.7.", "In this method it has few carriers, whose number rests on a slight overlap of the bands, so these figures are only rough."]}, "run_times": {"this_property": ["r²SCAN single point with band energies, 5 runs (9 atoms, 144 k-points): from 8 s (bands at 69 k-points) to 22 s (bands at 466 k-points) on 16 vCPUs (AMD EPYC), summing to 87 s.", "BoltzTraP2, band interpolation and Boltzmann transport, 3 runs (9 atoms, 4 bands): from 2 s (69 irreducible k-points) to 3 s (466 irreducible k-points) on 4 vCPUs (AMD EPYC), summing to 7 s.", "Together these used 24 vCPU-minutes."]}}